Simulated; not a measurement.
{"molecule": "RhF5", "what": "The cross section and rate for the ionisation of rhodium pentafluoride by electrons, with its polarisability, in the gas", "formula": "F5Rh", "about": "Each species is calculated as one molecule in vacuum, in its lowest form found. Molecules are chosen to fill series, and some have never been made.", "series": ["The ions of MF5, in the gas", "The ions of RhFₙ, in the gas"], "method": {"structure": "The lowest form found of the neutral, a triplet, from starts that the learned potential OrbMol-v2 proposed. It was relaxed in ωB97X-D3(BJ), in PySCF.", "cross_section": "The binary-encounter-Bethe (BEB) model of Kim and Rudd (Phys. Rev. A 50, 3954), a formula with no fitted constant, on the binding and kinetic energies of Hartree–Fock orbitals from PySCF 2.15.1. Those are in def2-TZVP. The level with the largest share (95%) of the orbital that ωB97X-D3(BJ)'s ion lacks is moved to ωB97M-V's vertical ionisation energy, as is any that lies above that, and the others keep Hartree–Fock's energies, which are often too deep. The rates depend strongly on those levels, so they're rougher than the peak. It's the total over all the ions that a collision gives, but leaves out excitation followed by autoionisation. Orbitals of like energies are listed together. Atoms beyond Ne have that basis uncontracted, and SBKJC core potentials, after Huo and Kim (Chem. Phys. Lett. 319, 576). Ionisation from those cores is left out.", "on_G₀W₀'s_levels": "The same sum, on ωB97X-D3(BJ)'s orbitals in that basis, with their binding energies from PySCF's G₀W₀ (density-fitted, by analytic continuation), and with no level moved. Each estimates a band of the photoelectron spectrum, without spin–orbit coupling, though beyond about 20 eV a real band often breaks up into satellites. Levels that DFT puts deeper than 40 eV only keep DFT's energies, and are marked so. A level's make-up is Löwdin's, in the free atoms' orbitals. Each spin has levels of its own, which only roughly stand for the ion's multiplets.", "dipole_and_polarisability": "ωB97M-V without its VV10 term, in PySCF, with all electrons in x2c-TZVPPall and diffuse functions. The polarisability is the electronic part alone, from the dipole in small static fields."}, "checks_against_measurements": ["On 1 measured peak cross section of a transition metal's compound, BEB on Hartree–Fock's levels is off by 0.30 Å² (2.0%), but that is too few to judge. BEB on G₀W₀'s levels is off by 9.7%.", "The rates, and the cross sections away from the peak, aren't checked.", "On 23 measured first photoelectron bands of transition metals' compounds (mostly closed shells), G₀W₀ is off by a mean of 0.25 eV (2.6%) and at most 0.7 eV, which passes the limit of 5% that was set beforehand. Their deeper levels aren't checked.", "On 16 measured polarisabilities (of hydrides, halides, three metallocenes and OsO4), ωB97M-V is off by a mean of 0.31 Å³ (3.6%), which passes the limit of 6% that was set beforehand, as do its trends. It had no case like this one, so this counts as unchecked."], "doubts": ["Some of these results are doubtful; see the notes after them."], "vertical_ionisation_energy_eV": {"ωB97M-V": 13.2, "PBE0-D3(BJ)": 12.78, "r²SCAN-D4": 12.06, "B2GP-PLYP-D3(BJ)": 12.89, "CCSD(T)": 12.84}, "Hartree–Fock_orbitals_[binding_eV,kinetic_eV,electrons]": [[16.3, 95.9, 1, "moved to the ionisation energy"], [16.7, 89.4, 3], [17.2, 88.2, 3], [17.6, 84.4, 1], [17.7, 93.4, 1], [18.1, 80.7, 2], [18.4, 79.4, 1], [18.4, 88.9, 4], [18.9, 81.7, 2], [19.5, 88.1, 1], [20.1, 80.6, 2], [20.3, 71.9, 1], [20.6, 88.4, 2], [21.5, 91.0, 1], [22.0, 80.1, 2], [22.9, 85.0, 1], [23.4, 81.6, 1], [24.0, 79.8, 2], [25.1, 79.1, 2], [25.6, 90.3, 1], [42.8, 106.3, 5], [44.2, 105.8, 3], [45.2, 107.2, 1], [48.2, 111.8, 1], [71.1, 66.1, 3], [76.7, 66.2, 2], [77.9, 66.6, 1], [109.6, 44.1, 1], [114.5, 44.0, 1], [717.2, 1013.5, 10]], "BEB_cross_section_Å²": {"15 eV": 0.0297, "20 eV": 0.457, "30 eV": 2.72, "50 eV": 5.66, "70 eV": 7.06, "100 eV": 7.88, "200 eV": 7.63, "500 eV": 5.25, "1000 eV": 3.4}, "its_peak": {"eV": 129, "Å²": 8.04}, "BEB_rate_coefficient_for_Maxwellian_electrons_m³_per_s": {"kT = 2 eV": {"value": 8.8e-18, "with_the_methods'_highest_and_lowest_ionisation_energies": [8.8e-18, 1.2e-17]}, "kT = 3 eV": {"value": 1.8e-16, "with_the_methods'_highest_and_lowest_ionisation_energies": [1.8e-16, 2.1e-16]}, "kT = 5 eV": {"value": 2.6e-15, "with_the_methods'_highest_and_lowest_ionisation_energies": [2.6e-15, 2.8e-15]}, "kT = 10 eV": {"value": 2.6e-14, "with_the_methods'_highest_and_lowest_ionisation_energies": [2.6e-14, 2.7e-14]}}, "on_G₀W₀'s_levels": {"G₀W₀_levels_[binding_eV,kinetic_eV,electrons,make-up]": [[13.1, 97.9, 1, "62% F 2p, 37% Rh 4d"], [13.6, 97.7, 1, "68% F 2p, 30% Rh 4d"], [14.0, 100.2, 2, "66% F 2p, 33% Rh 4d"], [14.3, 89.1, 2, "98% F 2p"], [15.2, 91.0, 4, "98% F 2p"], [15.5, 88.8, 4, "98% F 2p"], [15.8, 91.9, 1, "92% F 2p"], [15.9, 79.5, 1, "97% F 2p"], [16.4, 87.0, 3, "98% F 2p"], [16.9, 85.4, 3, "99% F 2p"], [17.4, 81.1, 2, "92% F 2p"], [18.1, 71.5, 2, "61% F 2p, 39% Rh 4d"], [18.4, 72.8, 1, "54% Rh 4d, 46% F 2p"], [18.8, 73.5, 1, "60% Rh 4d, 40% F 2p"], [19.0, 82.9, 2, "57% F 2p, 36% Rh 4d"], [19.5, 82.8, 1, "59% F 2p, 34% Rh 4d"], [19.6, 74.2, 2, "62% Rh 4d, 36% F 2p"], [20.0, 83.4, 1, "58% F 2p, 35% Rh 4d"], [36.1, 108.1, 3, "95% F 2s"], [36.7, 107.7, 2, "93% F 2s"], [37.7, 107.7, 5, "91% F 2s"], [63.6, 65.9, 3, "98% Rh 4p", "DFT's"], [65.2, 66.1, 3, "99% Rh 4p", "DFT's"], [98.0, 44.3, 2, "99% Rh 4s", "DFT's"], [675.3, 1012.9, 10, "100% F 1s", "DFT's"]], "BEB_cross_section_Å²": {"15 eV": 0.0979, "20 eV": 1.47, "30 eV": 4.69, "50 eV": 8.19, "70 eV": 9.7, "100 eV": 10.5, "200 eV": 9.74, "500 eV": 6.53, "1000 eV": 4.18}, "its_peak": {"eV": 116, "Å²": 10.5}, "BEB_rate_coefficient_for_Maxwellian_electrons_m³_per_s": {"kT = 2 eV": 3e-17, "kT = 3 eV": 5e-16, "kT = 5 eV": 5.6e-15, "kT = 10 eV": 4.4e-14}, "agreement": "Its first level, at 13.09 eV, is 1% below ωB97M-V's vertical ionisation energy without its spin–orbit shift. Its peak is 31% above that on Hartree–Fock's levels, and its rate at kT = 3 eV is 175% above theirs."}, "in_ωB97M-V": {"dipole_moment_D": 1.05, "mean_polarisability_Å³": 7.38}, "atoms_in_ωB97X-D3(BJ)_Å": "Rh 0.000 0.000 0.000; F 0.311 1.517 -0.925; F 1.799 -0.411 -0.085; F -1.808 0.380 0.001; F -0.373 -1.734 0.323; F 0.173 0.607 1.676", "notes_on_the_results": {"doubts": ["ωB97M-V is 0.36 eV from CCSD(T) for the vertical ionisation energy, so the main value is unsure.", "CCSD(T) is unsure, since its triples move it by 0.85 eV for the vertical ionisation energy."]}, "run_times": ["ωB97X-D3(BJ) relaxations of a neutral species, with its vibrations, and its single points in four functionals and with spin–orbit coupling, and its ions at that structure, its Hartree–Fock orbitals and its dipole in small fields, in PySCF (6 atoms): 4,118 s on 4 vCPUs (AMD EPYC).", "ωB97X-D3(BJ) single points of a neutral and its cation, with the neutral's Hartree–Fock orbitals and G0W0 levels, in PySCF (6 atoms): 50 s on 4 vCPUs (AMD EPYC)."]}